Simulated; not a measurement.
{"formula": "MnBPO", "space_group": "Pmc2_1", "property": "Bader charges", "method": {"name": "r²SCAN, with Bader's analysis of the density", "program": "our DFT code", "known_error": "In our tests on over 100 crystals, our DFT code's and VASP's mean charges of an element differed by 0.01 e in the median, and by about 0.3 e at most, in perchlorates, where our DFT code's match a calculation with all the electrons."}, "notes": ["A Bader charge is not an oxidation state: in a salt it's usually smaller, and in an alloy it also counts how the atoms share the space.", "Our own script averages the atoms' charges, and gives any maximum of the density on a bond between two like atoms of a non-metal or metalloid to those atoms.", "Electrons between the atoms, as in an electride, count as an atom's unless the density has a maximum there.", "The remaining notes are on the crystal's structure and ground state.", "r²SCAN can give a metal moments that are too large, or that the real one lacks, and can choose the wrong order."], "caution": "The crystal's structure or ground state is in some doubt; see the notes after the results.", "structure": {"cell": {"a": 3.309, "b": 6.489, "c": 4.649}, "sites": [["Mn", "2a", 0, 0.1471, 0], ["B", "2b", 0.5, 0.3999, 0.4023], ["P", "2a", 0, 0.2335, 0.5047], ["O", "2b", 0.5, 0.4098, 0.0722]], "relaxed_in": "r²SCAN", "starting_structure": "a calculated one from the Open Quantum Materials Database"}, "values": {"mean_charges_e": {"Mn": 1.08, "B": 1.59, "P": -1.06, "O": -1.6}, "mean_basin_volumes_Å3": {"Mn": 13.0, "B": 3.8, "P": 20.9, "O": 12.2}}, "ground_state": {"method": "r²SCAN", "program": "our DFT code", "energy_above_hull_meV_per_atom": 394, "magnetic_order": "antiferromagnetic"}, "notes_on_the_results": {"notes": ["The remaining notes are on the crystal's structure and ground state.", "The ground state's bands, in r²SCAN, touch or overlap only slightly, and that functional can close a real gap."]}, "run_times": {"this_property": ["Our DFT code, r²SCAN single point with Bader charges (16 atoms, 480 k-points, spin-polarised): 35 s on 16 vCPUs (AMD EPYC)."]}}